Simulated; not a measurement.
{"formula": "NaInGeSe4", "space_group": "I-4", "property": "electric field gradients and quadrupole couplings", "method": {"name": "r²SCAN+rVV10", "program": "dft", "known_error": "In our tests on 74 crystals, 83 quadrupole couplings of various elements lay typically 10% from the measured ones, and within 25% four times in five, though small ones can be far off."}, "notes": ["The gradients are for atoms at rest. Vzz is the tensor's principal value of largest size. A coupling is the size of eQVzz/h, for the isotope's tabulated quadrupole moment Q (Stone, IAEA, INDC(NDS)-0833, 2021).", "Spin–orbit coupling is left out, which can move the gradients at and beside In. In our tests it moved some heavy elements' by next to nothing, and Bi's in Bi₂Se₃ by over half.", "The remaining notes are on the crystal's structure and ground state.", "The gap in r²SCAN+rVV10 is typically 20 to 30% too narrow, by our tests."], "caution": "Some of these results are doubtful; see the notes after them.", "structure": {"cell": {"a": 6.49, "c": 9.147}, "sites": [["Na", "2a", 0, 0, 0], ["In", "2c", 0, 0.5, 0.25], ["Ge", "2b", 0, 0, 0.5], ["Se", "8g", 0.2025, 0.2245, 0.6429]], "relaxed_in": "r²SCAN+rVV10", "starting_structure": "a calculated one, made by putting other elements into a structure from the Materials Project or the Crystallography Open Database and relaxing it with the learned potential PET-OMat"}, "values": {"sites": {"Na": {"Vzz_1e21_V_per_m2": 0.84, "asymmetry": 0.0, "isotope": "23Na", "quadrupole_coupling_size_MHz": 2.12, "highest_NQR_line_MHz": 1.06}, "In": {"Vzz_1e21_V_per_m2": 12.2, "asymmetry": 0.0, "Vzz_axis": "along c", "isotope": "115In", "quadrupole_coupling_size_MHz": 228, "highest_NQR_line_MHz": 37.9}, "Ge": {"Vzz_1e21_V_per_m2": 1.18, "asymmetry": 0.0, "isotope": "73Ge", "quadrupole_coupling_size_MHz": 5.59, "highest_NQR_line_MHz": 0.931}, "Se": {"Vzz_1e21_V_per_m2": -30.0, "asymmetry": 0.86}}}, "ground_state": {"method": "r²SCAN+rVV10", "program": "dft", "energy_above_hull_meV_per_atom": 14, "magnetic_order": "none"}, "notes_on_the_results": {"notes": ["By Löwdin's projections, In's p orbital along the axis of Vzz holds 0.49 electrons, and the two across it 0.56 each on average. These counts move charge from anions to cations, so they compare only between sites with like neighbours, and to about 0.03 electron. In our tests an imbalance of under 0.2 electron followed the gradient poorly.", "Where the asymmetry is near 1, Vzz's sign and axis say little."]}, "run_times": {"this_property": ["r²SCAN+rVV10 single point with electric field gradients (7 atoms, 192 k-points): 32 s on 4 vCPUs (Intel Xeon).", "r²SCAN+rVV10 single point (7 atoms, 192 k-points): 50 s on 4 vCPUs (Intel Xeon).", "Together these used 5.5 vCPU-minutes."]}}